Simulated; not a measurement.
{"series": "Responses to fields and strains: GaN with 8 Zn on cation sites and 4 X on cation sites, in a cell of 48 formula units, stress-free", "what_changes": "the element X", "about": "These values are gathered from the members' own records, and the series may have further members that aren't given here. A pair of members is compared in the methods that have both. The methods disagree on it if two put it in opposite orders, each by more than any stated margin, and it's otherwise too close to tell if one is within that margin. Signs are counted likewise. A percentage is null where the mean size is within the margin. Agreement between methods doesn't show that they're right.", "quantities": [{"quantity": "the wurtzite phase's static permittivity along c", "methods_and_checks": ["DFT, for one domain at 0 K, from structures that the learned potential PET-MAD proposed. Each functional has its own relaxations. Against measurements, the static permittivity of stress-free cells in r²SCAN+rVV10 had errors of +0 to +1% (2 values) in GaN."], "members": [{"member": "Nb", "r²SCAN+rVV10": 12.32, "r²SCAN": 12.45, "PBEsol": 13.19, "LDA": 12.68, "HSE06": 12.06}, {"member": "Ta", "r²SCAN+rVV10": 11.79, "r²SCAN": 11.91, "PBEsol": 12.62, "LDA": 12.12, "HSE06": 11.55}], "agreement": {"margin": 0.05, "all methods": {"on_each_member's_sign": {"agree": 2, "disagree": 0}, "on_each_pair's_order": {"agree": 1, "disagree": 0}}, "r²SCAN against r²SCAN+rVV10": {"on_each_member's_sign": {"agree": 2, "disagree": 0}, "on_each_pair's_order": {"agree": 1, "disagree": 0}, "mean_difference": 0.125, "mean_absolute_difference_as_percent_of_the_mean_size": 1.0, "mean_absolute_difference_in_changes_between_members_as_percent_of_their_mean_size": 1.9}, "PBEsol against r²SCAN+rVV10": {"on_each_member's_sign": {"agree": 2, "disagree": 0}, "on_each_pair's_order": {"agree": 1, "disagree": 0}, "mean_difference": 0.85, "mean_absolute_difference_as_percent_of_the_mean_size": 7.1, "mean_absolute_difference_in_changes_between_members_as_percent_of_their_mean_size": 7.5}, "LDA against r²SCAN+rVV10": {"on_each_member's_sign": {"agree": 2, "disagree": 0}, "on_each_pair's_order": {"agree": 1, "disagree": 0}, "mean_difference": 0.345, "mean_absolute_difference_as_percent_of_the_mean_size": 2.9, "mean_absolute_difference_in_changes_between_members_as_percent_of_their_mean_size": 5.7}, "HSE06 against r²SCAN+rVV10": {"on_each_member's_sign": {"agree": 2, "disagree": 0}, "on_each_pair's_order": {"agree": 1, "disagree": 0}, "mean_difference": -0.25, "mean_absolute_difference_as_percent_of_the_mean_size": 2.1, "mean_absolute_difference_in_changes_between_members_as_percent_of_their_mean_size": 3.8}}}, {"quantity": "the wurtzite phase's e33, in C/m²", "methods_and_checks": ["DFT, for one domain at 0 K, from structures that the learned potential PET-MAD proposed. Each functional has its own relaxations. This quantity wasn't checked against measurements in GaN."], "members": [{"member": "Nb", "r²SCAN+rVV10": 0.92, "r²SCAN": 0.84, "PBEsol": 0.89, "LDA": 0.98, "HSE06": 0.85}, {"member": "Ta", "r²SCAN+rVV10": 0.9, "r²SCAN": 0.82, "PBEsol": 0.87, "LDA": 0.95, "HSE06": 0.85}], "agreement": {"margin": 0.015, "all methods": {"on_each_member's_sign": {"agree": 2, "disagree": 0}, "on_each_pair's_order": {"agree": 0, "disagree": 0, "too_close_to_tell": 1}}, "r²SCAN against r²SCAN+rVV10": {"on_each_member's_sign": {"agree": 2, "disagree": 0}, "on_each_pair's_order": {"agree": 1, "disagree": 0}, "mean_difference": -0.08, "mean_absolute_difference_as_percent_of_the_mean_size": 8.8, "mean_absolute_difference_in_changes_between_members_as_percent_of_their_mean_size": 0.0}, "PBEsol against r²SCAN+rVV10": {"on_each_member's_sign": {"agree": 2, "disagree": 0}, "on_each_pair's_order": {"agree": 1, "disagree": 0}, "mean_difference": -0.03, "mean_absolute_difference_as_percent_of_the_mean_size": 3.3, "mean_absolute_difference_in_changes_between_members_as_percent_of_their_mean_size": 0.0}, "LDA against r²SCAN+rVV10": {"on_each_member's_sign": {"agree": 2, "disagree": 0}, "on_each_pair's_order": {"agree": 1, "disagree": 0}, "mean_difference": 0.055, "mean_absolute_difference_as_percent_of_the_mean_size": 6.0, "mean_absolute_difference_in_changes_between_members_as_percent_of_their_mean_size": 50.0}, "HSE06 against r²SCAN+rVV10": {"on_each_member's_sign": {"agree": 2, "disagree": 0}, "on_each_pair's_order": {"agree": 0, "disagree": 0, "too_close_to_tell": 1}, "mean_difference": -0.06, "mean_absolute_difference_as_percent_of_the_mean_size": 6.6, "mean_absolute_difference_in_changes_between_members_as_percent_of_their_mean_size": 100.0}}}, {"quantity": "the wurtzite phase's d33 with its plane clamped, in pm/V", "methods_and_checks": ["DFT, for one domain at 0 K, from structures that the learned potential PET-MAD proposed. Each functional has its own relaxations. This quantity wasn't checked against measurements in GaN."], "members": [{"member": "Nb", "r²SCAN+rVV10": 2.71, "r²SCAN": 2.5, "PBEsol": 2.78, "LDA": 2.84, "HSE06": 2.53}, {"member": "Ta", "r²SCAN+rVV10": 2.64, "r²SCAN": 2.44, "PBEsol": 2.69, "LDA": 2.74, "HSE06": 2.51}], "agreement": {"margin": 0.05, "all methods": {"on_each_member's_sign": {"agree": 2, "disagree": 0}, "on_each_pair's_order": {"agree": 0, "disagree": 0, "too_close_to_tell": 1}}, "r²SCAN against r²SCAN+rVV10": {"on_each_member's_sign": {"agree": 2, "disagree": 0}, "on_each_pair's_order": {"agree": 1, "disagree": 0}, "mean_difference": -0.205, "mean_absolute_difference_as_percent_of_the_mean_size": 7.7, "mean_absolute_difference_in_changes_between_members_as_percent_of_their_mean_size": 14.3}, "PBEsol against r²SCAN+rVV10": {"on_each_member's_sign": {"agree": 2, "disagree": 0}, "on_each_pair's_order": {"agree": 1, "disagree": 0}, "mean_difference": 0.06, "mean_absolute_difference_as_percent_of_the_mean_size": 2.2, "mean_absolute_difference_in_changes_between_members_as_percent_of_their_mean_size": 28.6}, "LDA against r²SCAN+rVV10": {"on_each_member's_sign": {"agree": 2, "disagree": 0}, "on_each_pair's_order": {"agree": 1, "disagree": 0}, "mean_difference": 0.115, "mean_absolute_difference_as_percent_of_the_mean_size": 4.3, "mean_absolute_difference_in_changes_between_members_as_percent_of_their_mean_size": 42.9}, "HSE06 against r²SCAN+rVV10": {"on_each_member's_sign": {"agree": 2, "disagree": 0}, "on_each_pair's_order": {"agree": 0, "disagree": 0, "too_close_to_tell": 1}, "mean_difference": -0.155, "mean_absolute_difference_as_percent_of_the_mean_size": 5.8, "mean_absolute_difference_in_changes_between_members_as_percent_of_their_mean_size": 71.4}}}, {"quantity": "the wurtzite phase's thickness coupling kt², in %", "methods_and_checks": ["DFT, for one domain at 0 K, from structures that the learned potential PET-MAD proposed. Each functional has its own relaxations. This quantity wasn't checked against measurements in GaN."], "members": [{"member": "Nb", "r²SCAN+rVV10": 2.2, "r²SCAN": 1.9, "PBEsol": 2.1, "LDA": 2.4, "HSE06": 2.0}, {"member": "Ta", "r²SCAN+rVV10": 2.2, "r²SCAN": 1.9, "PBEsol": 2.1, "LDA": 2.4, "HSE06": 2.0}], "agreement": {"margin": 0.15, "all methods": {"on_each_member's_sign": {"agree": 2, "disagree": 0}, "on_each_pair's_order": {"agree": 0, "disagree": 0, "too_close_to_tell": 1}}, "r²SCAN against r²SCAN+rVV10": {"on_each_member's_sign": {"agree": 2, "disagree": 0}, "on_each_pair's_order": {"agree": 0, "disagree": 0, "too_close_to_tell": 1}, "mean_difference": -0.3, "mean_absolute_difference_as_percent_of_the_mean_size": 13.6, "mean_absolute_difference_in_changes_between_members_as_percent_of_their_mean_size": null}, "PBEsol against r²SCAN+rVV10": {"on_each_member's_sign": {"agree": 2, "disagree": 0}, "on_each_pair's_order": {"agree": 0, "disagree": 0, "too_close_to_tell": 1}, "mean_difference": -0.1, "mean_absolute_difference_as_percent_of_the_mean_size": 4.5, "mean_absolute_difference_in_changes_between_members_as_percent_of_their_mean_size": null}, "LDA against r²SCAN+rVV10": {"on_each_member's_sign": {"agree": 2, "disagree": 0}, "on_each_pair's_order": {"agree": 0, "disagree": 0, "too_close_to_tell": 1}, "mean_difference": 0.2, "mean_absolute_difference_as_percent_of_the_mean_size": 9.1, "mean_absolute_difference_in_changes_between_members_as_percent_of_their_mean_size": null}, "HSE06 against r²SCAN+rVV10": {"on_each_member's_sign": {"agree": 2, "disagree": 0}, "on_each_pair's_order": {"agree": 0, "disagree": 0, "too_close_to_tell": 1}, "mean_difference": -0.2, "mean_absolute_difference_as_percent_of_the_mean_size": 9.1, "mean_absolute_difference_in_changes_between_members_as_percent_of_their_mean_size": null}}}, {"quantity": "the wurtzite phase's C33, in GPa", "methods_and_checks": ["DFT, for one domain at 0 K, from structures that the learned potential PET-MAD proposed. Each functional has its own relaxations. Against measurements, the stiffness of stress-free cells in r²SCAN+rVV10 had errors of −2 to +5% (5 values) in GaN."], "members": [{"member": "Nb", "r²SCAN+rVV10": 340.0, "r²SCAN": 336.0, "PBEsol": 322.0, "LDA": 345.0, "HSE06": 336.0}, {"member": "Ta", "r²SCAN+rVV10": 342.0, "r²SCAN": 338.0, "PBEsol": 324.0, "LDA": 347.0, "HSE06": 337.0}], "agreement": {"margin": 1.5, "all methods": {"on_each_member's_sign": {"agree": 2, "disagree": 0}, "on_each_pair's_order": {"agree": 0, "disagree": 0, "too_close_to_tell": 1}}, "r²SCAN against r²SCAN+rVV10": {"on_each_member's_sign": {"agree": 2, "disagree": 0}, "on_each_pair's_order": {"agree": 1, "disagree": 0}, "mean_difference": -4.0, "mean_absolute_difference_as_percent_of_the_mean_size": 1.2, "mean_absolute_difference_in_changes_between_members_as_percent_of_their_mean_size": 0.0}, "PBEsol against r²SCAN+rVV10": {"on_each_member's_sign": {"agree": 2, "disagree": 0}, "on_each_pair's_order": {"agree": 1, "disagree": 0}, "mean_difference": -18.0, "mean_absolute_difference_as_percent_of_the_mean_size": 5.3, "mean_absolute_difference_in_changes_between_members_as_percent_of_their_mean_size": 0.0}, "LDA against r²SCAN+rVV10": {"on_each_member's_sign": {"agree": 2, "disagree": 0}, "on_each_pair's_order": {"agree": 1, "disagree": 0}, "mean_difference": 5.0, "mean_absolute_difference_as_percent_of_the_mean_size": 1.5, "mean_absolute_difference_in_changes_between_members_as_percent_of_their_mean_size": 0.0}, "HSE06 against r²SCAN+rVV10": {"on_each_member's_sign": {"agree": 2, "disagree": 0}, "on_each_pair's_order": {"agree": 0, "disagree": 0, "too_close_to_tell": 1}, "mean_difference": -4.5, "mean_absolute_difference_as_percent_of_the_mean_size": 1.3, "mean_absolute_difference_in_changes_between_members_as_percent_of_their_mean_size": 50.0}}}]}